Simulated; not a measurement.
{"formula": "Y2Se5", "space_group": "Cmcm", "property": "band gap", "method": {"name": "HSE06, without phonons or spin–orbit coupling", "program": "dft", "known_error": "In our tests HSE06 closed several narrow gaps, of up to 0.3 eV, and an optical one of 0.75 eV. A zero can also be false where the real crystal has a lower symmetry."}, "notes": ["The calculation keeps the crystal's symmetry, so it could miss a gap that needs orbitals or charges to order, or atoms to pair."], "structure": {"cell": {"a": 3.945, "b": 40.982, "c": 3.97}, "sites": [["Y", "4c", 0, 0.0996, 0.25], ["Y", "4c", 0, 0.3071, 0.25], ["Se", "4c", 0, 0.1738, 0.25], ["Se", "4c", 0, 0.3791, 0.25], ["Se", "4c", 0, 0.5429, 0.25], ["Se", "4c", 0, 0.75, 0.25], ["Se", "4c", 0, 0.9569, 0.25]], "relaxed_in": "r²SCAN+rVV10", "starting_structure": "a calculated one from the Alexandria database"}, "values": {"band_gap_eV": 0.0}, "ground_state": {"method": "r²SCAN+rVV10", "program": "dft", "energy_above_hull_meV_per_atom": 17, "band_gap_eV": 0.0, "magnetic_order": "none"}, "run_times": {"this_property": ["HSE06 single point with band energies (14 atoms, 100 k-points, bands at 9 k-points): 5.1 min on 32 vCPUs (AMD EPYC)."]}}